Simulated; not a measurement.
{"formula": "NaH2AsO4·H2O", "space_group": "P2_1/m", "property": "lattice thermal conductivity", "of": {"temperature_K": 600}, "method": {"name": "the phonons' Boltzmann equation with three-phonon, four-phonon and isotope scattering, and wave-like tunnelling between branches, on forces from r²SCAN+rVV10", "program": "The DFT code, phono3py 4.13 and FourPhonon 1.3, with our own scripts for the force constants", "known_error": "In our tests near 300 K, some in PBEsol, crystals that were too anharmonic for this method or had imaginary modes came out at 0.3 to 4 times the measured value."}, "notes": ["An element's sites are numbered in the order in which the structure lists them.", "Wavevectors q are in the reciprocal axes of the conventional cell.", "The remaining notes are on the crystal's structure and ground state.", "The gap in r²SCAN+rVV10 is typically 20 to 30% too narrow, by our tests."], "caution": "Some of these results are doubtful; see the notes after them.", "values": {"conductivity_W_per_m_K": null}, "structure": {"cell": {"a": 5.353, "b": 7.06, "c": 5.844, "beta": 92.54}, "sites": [["Na", "2a", 0, 0, 0], ["H", "2e", 0.3256, 0.25, 0.7946], ["H", "2e", 0.4542, 0.25, 0.0387], ["H", "4f", 0.2526, 0.059, 0.415], ["As", "2e", 0.6882, 0.25, 0.4775], ["O", "2e", 0.2905, 0.25, 0.9581], ["O", "2e", 0.3746, 0.25, 0.5013], ["O", "2e", 0.7728, 0.25, 0.2097], ["O", "4f", 0.1926, 0.5682, 0.3542]], "relaxed_in": "r²SCAN+rVV10", "starting_structure": "a measured one, of the deuterated compound, from the Crystallography Open Database"}, "ground_state": {"method": "r²SCAN+rVV10", "program": "dft", "energy_above_hull_meV_per_atom": 0, "magnetic_order": "none"}, "notes_on_the_results": {"notes": ["The conductivity isn't settled, since the calculation gives its phonons a mean width of 22.6% of their frequencies, counting none as over 100%, which is too wide for the method, whose limit is 8%. That width may be the method's error, since the crystal has stiff bonds, with phonons up to 3558 cm⁻¹, and where such bonds swing, as in a molecular ion, this method can overstate four-phonon scattering. Without four-phonon scattering, whose calculated rates are unsure once they are so high, the mean width would be 6.1%. The fitted force constants give no imaginary phonon.", "Much of the heat would pass by tunnelling between modes, which this method overestimates in a crystal of weakly bound layers, chains or molecules. The solution itself came to 1.74 W/(m K), as a mean over directions. That and the figures below may be far off, and count as no values. In our tests, crystals that were too anharmonic mostly came out at 0.4 to 0.9 times their measured conductivities, but CuI at 4 times. The force constants were fitted to the forces in 70 randomly displaced supercells, with Born charges found by perturbation theory with r²SCAN.", "By direction, the solution came to 1.42 W/(m K) along a, 1.99 along b and 1.78 along c, and its principal values are 1.24, 1.98 and 1.99. The lowest lies 29° from a. The lowest isn't settled, since much of it is tunnelling between modes, which this method overestimates across weakly bound layers or chains.", "The heat capacity is 3.08 MJ/(m³ K). In displacements as large as classical thermal motion's, the cubic forces are 26% of the harmonic ones. The strongest bonds set that figure, which says little of a loosely held atom. Over all the modes, most of which carry little heat, the phonons' widths are on average 22.6% of their frequencies, and would be 6.1% without four-phonon scattering. Four-phonon collisions make 36% of the scattering of those that carry the heat.", "Half of the heat is carried by phonons below 58 cm⁻¹, and nine tenths below 293, in a spectrum that reaches 3558 and whose widest gap runs from 1677 to 2729. Half is carried by free paths of over 2.6 nm, in modes that hold 1.0% of the heat capacity. Half is carried by phonons that are faster than 2.3 km/s, and half by those that live longer than 1.2 ps. These medians follow whichever modes still carry the heat, so more scattering can raise them.", "By frequency, in steps of 50 cm⁻¹ from zero, the shares of the heat are 41, 31, 7, 6, 3, 2, 2 and 3%, with 4% above 400. By branch, counted from the lowest at each wavevector, the first 6 carry 18, 26, 22, 4, 3 and 1%, and the other 60 together 27%.", "These are the 8 modes with the largest shares of the heat on this mesh of 245 wavevectors, each with its number of equivalent wavevectors, its frequency, speed and lifetime, and their joint share: branch 3 at q = (0, 0, 1/7), ×2, 43 cm⁻¹, 5.1 km/s, 3.0 ps, 4.0%; branch 2 at q = (0, 1/5, 1/7), ×4, 35 cm⁻¹, 2.7 km/s, 5.5 ps, 3.9%; branch 3 at q = (0, 1/5, 0), ×2, 46 cm⁻¹, 4.3 km/s, 2.7 ps, 3.1%; branch 2 at q = (0, 1/5, 0), ×2, 27 cm⁻¹, 2.9 km/s, 5.1 ps, 2.7%; branch 3 at q = (0, 1/5, 1/7), ×4, 60 cm⁻¹, 4.3 km/s, 1.4 ps, 2.6%; branch 3 at q = (1/7, 1/5, 0), ×4, 58 cm⁻¹, 3.9 km/s, 1.5 ps, 2.3%; branch 1 at q = (1/7, 0, −1/7), ×2, 26 cm⁻¹, 2.3 km/s, 6.7 ps, 1.8%; branch 1 at q = (1/7, 1/5, −1/7), ×4, 35 cm⁻¹, 2.5 km/s, 3.1 ps, 1.8%. The modes nearest Γ also stand for the longer waves that the mesh misses, so their shares, and those of the lowest frequencies, depend on the mesh. The four-phonon rates are sampled at random, so the lifetime and share of a mode that is scattered mostly that way can be far off.", "It would be 22% higher without four-phonon scattering, the same with one isotope of each element, and the same by relaxation times. Tunnelling between modes gives 72% of it, or 1.3 W/(m K), which is left out of the shares of the heat above. Our own correction for the longest sound waves, which phono3py's mesh samples poorly, gives 4% of the conductivity. In grains of 100 nm, whose walls scatter every phonon, it is 1.71 W/(m K), or 98% as much. That includes 1.3 W/(m K) of tunnelling, which was calculated again with the walls' scattering added to the modes' widths. Of the heat in those grains, tunnelling aside, half is carried below 60 cm⁻¹ and nine tenths below 308, and the lowest three branches carry 64%. Tunnelling isn't calculated again for the mean values without four-phonon scattering and with one isotope of each element, but is held at 1.3 W/(m K).", "By the fitted force constants, the lowest optical mode at Γ is 73 cm⁻¹, moving the atoms mostly along b, with 62% of its kinetic energy on O (26% on O4 and 22% on O1) and 28% on Na; and the lowest mode of the waves that double the cell, at q = (0, 0, 1/2), is 41 cm⁻¹, moving the atoms mostly along b, with 52% of its kinetic energy on As and 46% on O (28% on O4 and 14% on O2). A mode can be low because its atoms are heavy, so these shares needn't show which atom is held most loosely.", "At 600 K its phonons are strongly damped. Heat then also shifts their frequencies, which is left out, and can change the value by a third or more. The widths and the four-phonon share may be too high, and the conductivity too low, since the crystal has stiff bonds, with phonons up to 3558 cm⁻¹, and where such bonds swing, as in a molecular ion, this method can overstate four-phonon scattering. Hydrogen's zero-point motion is large, and its effect on the force constants is left out. In our test, r²SCAN gave LiH 1.5 times its measured conductivity, and NaH 3 times a pressed pellet's.", "A separate calculation of its harmonic spectrum, by frozen waves, found no imaginary mode at its own wavevectors.", "The remaining notes are on the crystal's structure and ground state.", "Its volume ends 6% smaller than in the measured structure from which it began. The calculation leaves out thermal and zero-point expansion."]}, "run_times": {"this_property": ["Drawing of randomly displaced supercells: 2 s on 4 vCPUs (AMD EPYC).", "r²SCAN+rVV10 single point, 74 runs: from 6 s to 24 s (both of those: 88 atoms, 4 k-points) on 16 vCPUs, summing to 13 min.", "r²SCAN DFPT permittivity and Born charges with their ground state (22 atoms, 48 k-points, further k-points of its own for the field's response): 9 s on 16 vCPUs (AMD EPYC).", "phono3py and FourPhonon, phonon Boltzmann transport with three-phonon scattering and randomly sampled four-phonon processes, after a fit of force constants to given forces (22 atoms, 245 three-phonon q-points): 4.7 min on 16 vCPUs (Intel Xeon).", "Together these used 4.6 vCPU-hours."]}}